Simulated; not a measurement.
{"formula": "BaAu2As2", "space_group": "C2/m", "property": "orbital make-up of the electronic states", "method": {"name": "r²SCAN, with Löwdin's projections of the states", "program": "our DFT code", "known_error": "In our tests on 61 crystals, our DFT code and VASP agreed within 0.05 eV on a centre and 1 point on a share nine times in ten, but another choice of orbitals often changes a share by 10 to 60% of itself, and typically moves a centre by 0.1 eV, or by 0.3 for an early metal's d and 0.7 for a metal's p."}, "notes": ["Our DFT code projects the states on free atoms' orbitals, made orthogonal by Löwdin's method, and our own script averages over energy, so counts and shares are approximate.", "A shell's centre is the mean energy of the middle 80% of its filled states, over all its element's atoms, and its marks are the means around their 10% and 90% points. Its count includes its share of the bonds, so a formally empty shell has one too.", "Energies are from the Fermi level, and states are counted down to −12 eV, or −17 for Ba 5p, As 4s and As 4p. A shell may have gaps between its marks, so its centre is a mean and needn't be a level. Weight in a distant band can pull a mark far out, and the centre too.", "Densities of states are of both spins, and are converged to about 5%, except beside narrow peaks and in dips. Those at the Fermi level are averaged over about 0.1 eV, so beside a steep edge they take in its tail.", "The rest of the states lies in shells that aren't named, such as most elements' outer s, or in no orbital, as between the atoms. Most metals' empty p shells aren't projected on, so their neighbours' counts and shares take in part of that weight.", "The empty d shell of Ba is projected on for the shares, and not for the counts.", "The d shell of Ba is wide enough to take in part of the neighbours' states, so its weight at the Fermi level can be too high.", "These states are calculated without spin–orbit coupling, which would split Au 5d and Ba 5p."], "caution": "The crystal's structure or ground state is in some doubt; see the notes after the results.", "values": {"filled_shells": {"Ba 5p": {"electrons_per_atom": 6.0, "centre_eV": -13.81, "lower_mark_eV": -14.1, "upper_mark_eV": -12.8}, "Au 5d": {"electrons_per_atom": 9.7, "centre_eV": -4.67, "lower_mark_eV": -5.9, "upper_mark_eV": -2.9}, "As 4s": {"electrons_per_atom": 1.8, "centre_eV": -11.18, "lower_mark_eV": -13.1, "upper_mark_eV": -4.9}, "As 4p": {"electrons_per_atom": 3.9, "centre_eV": -3.57, "lower_mark_eV": -6.8, "upper_mark_eV": -0.8}}, "states_at_the_fermi_level_per_eV_per_atom": 0.17, "mean_states_per_eV_per_atom_in_ranges_from_the_fermi_level": {"−1.5 to 0 eV": 0.4, "−0.3 to 0 eV": 0.21, "0 to 0.3 eV": 0.16, "0 to 1.5 eV": 0.34}, "shares_at_the_fermi_level_percent": {"As 4p": 55, "Ba 5d": 15, "Au 5d": 12, "As 4s": 7, "the rest": 12}, "states_at_the_fermi_level_per_eV_per_atom_of_its_element": {"Ba 5d": 0.12, "Au 5d": 0.05, "As 4s": 0.029, "As 4p": 0.23}}, "structure": {"cell": {"a": 6.912, "b": 6.589, "c": 6.165, "beta": 123.57}, "sites": [["Ba", "2a", 0, 0, 0], ["Au", "4h", 0, 0.2155, 0.5], ["As", "4i", 0.4144, 0, 0.7514]], "relaxed_in": "r²SCAN", "starting_structure": "a calculated one from the Alexandria database"}, "ground_state": {"method": "r²SCAN", "program": "our DFT code", "energy_above_hull_meV_per_atom": 90, "magnetic_order": "none"}, "notes_on_the_results": {"notes": ["Within 1.5 eV of the Fermi level the density of states, per eV and atom and averaged over about 0.1 eV, is highest (0.53) at −1.05 eV. Within 1.5 eV of the Fermi level it is lowest (0.14) at +0.05 eV.", "The remaining notes are on the crystal's structure and ground state.", "Another structure of this formula, one built by analogy in space group P2_1/m, lies 36 meV per atom below the crystal."]}, "run_times": {"this_property": ["Our DFT code, r²SCAN single point with density of states, 2 runs (5 atoms, 8×8×8 k-mesh, 15×15×15 k-mesh for the density of states): 23 to 45 s each on 16 vCPUs (Intel Xeon).", "Of these, the runs added for the analysis of the shells (methods run: r²SCAN) used 12 vCPU-minutes.", "Of these, the runs added for the analysis of the Fermi level (methods run: r²SCAN) used 6.1 vCPU-minutes.", "A calculation may also rest on runs that weren't added for it."]}}